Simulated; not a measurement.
{"formula": "CoNiGe2", "space_group": "Pmc2_1", "property": "magnetocrystalline anisotropy and orbital moments", "method": {"name": "r²SCAN with spin–orbit coupling, in the projected form, by second variation, summed by tetrahedra, without the spins' canting", "program": "dft", "known_error": "On 20 ferromagnetic metals in our tests, given their measured structures and orders, it had the measured easy direction for 16 and the anisotropy constant within a factor of two for 10, but another order can reverse its sign. r²SCAN has no unique form for spins that can tilt. On 60 random magnets with small cells, in the DFT code but with smearing, older PAW data and coarser k-meshes, the spin–orbit part in its multicollinear form, which we trust less, differed from the projected form's by a median of 21%, and had the other sign for 6."}, "notes": ["The anisotropy is for 0 K, and includes the dipolar energy. We haven't tested the orbital moments against measurements.", "The remaining notes are on the crystal's structure and ground state.", "r²SCAN puts the magnetic metals Cr, Fe and Co too low in energy beside many of their compounds, so one that has been made can seem unstable, most of all where that element is among its competing phases."], "caution": "The crystal's structure or ground state is in some doubt; see the notes after the results.", "values": {"anisotropy_constant_MJ_per_m3": 0.046, "anisotropy_energy_meV_per_magnetic_atom": 0.015, "easy_axis": "b", "hard_axis": "c", "direction_is_clear_of_the_k_point_error": true, "orbital_moments_μB": {"spins along b": {"Co": 0.029}, "spins along a": {"Co": 0.022}}}, "structure": {"cell": {"a": 3.395, "b": 5.9, "c": 5.233}, "sites": [["Co", "2a", 0, 0.049, 0], ["Ni", "2b", 0.5, 0.4442, 0.0082], ["Ge", "2a", 0, 0.326, 0.3133], ["Ge", "2b", 0.5, 0.1618, 0.6989]], "relaxed_in": "r²SCAN", "starting_structure": "a guess, made by putting other elements into another crystal's structure, and relaxing or resizing it with learned potentials"}, "ground_state": {"method": "r²SCAN", "program": "dft", "energy_above_hull_meV_per_atom": 4, "magnetic_order": "antiferromagnetic", "kind_of_order_is_decided_in_this_method": false}, "notes_on_the_results": {"notes": ["In the calculated order, spins are opposed in all of the Co–Co pairs at 2.68 Å and in all at 3.39 Å. The real crystal's pattern can be another.", "Spin–orbit coupling is added to the collinear state by second variation. In r²SCAN the spin moments within atomic spheres are Co ±0.45 μB.", "The easiest direction is b. Spins along a cost 0.0151 meV per magnetic atom more, and along c, the hardest, 0.0241. The barrier between the first two is K = 0.046 MJ/m³, to within about 0.002 from the k-points and how they are summed.", "In meV per magnetic atom, the energy along a less that along b is made of +0.0134 from spin–orbit coupling in second variation with smearing, +0.0016 from removing the smearing and +0.0002 from the dipolar fields between the atoms (without a sample's shape). Half the change in each element's spin–orbit energy is Co +0.0017, Ni +0.0062, Ge +0.0053. That splits what two elements cause together equally between them, and would add up to the first part if second order were exact.", "Orbital moments are means over a site's atoms, projected on orthogonalised (Löwdin) atomic orbitals, in second variation, and positive where parallel to the atom's spin.", "The dipolar part is summed over the spin density of the run without spin–orbit coupling. It leaves out each atom's field on itself, taking an atom to be all the points that lie nearest to it.", "In its projected form, r²SCAN sees the spin density only along the direction that is being tested, so a tilt of the spins away from that direction has no exchange field. Symmetry lets the spins cant when they lie along some of these directions. The projected form leaves out the energy of that canting, which can exceed the whole anisotropy, and reverse its sign.", "The moments in this calculation differ from the ground state's by up to 0.12 μB, so it may be in another electronic state, with another anisotropy.", "The finest k-mesh has 1,728 points. The directions' energies are summed on it by tetrahedra, which have no smearing but converge more slowly with the k-mesh. The density, the spin and orbital moments and the elements' shares have a Gaussian smearing of 0.1 eV. The PAW data and the cutoff, of 561 eV, are the defaults of the DFT code.", "The remaining notes are on the crystal's structure and ground state.", "The magnetic order is undecided, since the lowest states are too close to rank with confidence. DFT often gives a metal weak moments that the real one lacks, so this one's may not be real."]}, "run_times": {"this_property": ["r²SCAN single point (16 atoms, 216 k-points, spin-polarised): 2.1 min on 8 vCPUs (Intel Xeon).", "NumPy and SciPy, dipolar sum over the spin density: 13 s on 8 vCPUs (Intel Xeon).", "r²SCAN single point with force-theorem magnetic anisotropy, continued from the converged state (16 atoms, 216 k-points, 1,728-point k-mesh for the non-self-consistent bands, spin-polarised): 22 min on 8 vCPUs (Intel Xeon).", "Together these used 3.3 vCPU-hours."]}}